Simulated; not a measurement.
{"formula": "Li3Hg2PtO6", "space_group": "C2/m", "property": "band gap", "method": {"name": "HSE06, without phonons or spin–orbit coupling", "program": "dft", "known_error": "In our tests HSE06 left no gap in two magnets that are measured to have one of about 1 eV or more."}, "notes": ["The calculation keeps the crystal's symmetry, so it could miss a gap that needs orbitals or charges to order, or atoms to pair.", "Spin–orbit coupling, which is left out, can open a gap in a partly filled 4d or 5d shell.", "The remaining notes are on the crystal's structure and ground state.", "Without a U, r²SCAN can turn an insulating oxide or halide with moments into a metal.", "r²SCAN can give a metal moments that are too large, or that the real one lacks, and can choose the wrong order."], "caution": "The crystal's structure or ground state is in some doubt; see the notes after the results.", "structure": {"cell": {"a": 5.567, "b": 10.374, "c": 5.087, "beta": 109.25}, "sites": [["Li", "2a", 0, 0, 0], ["Li", "4g", 0, 0.3748, 0], ["Hg", "4h", 0, 0.1743, 0.5], ["Pt", "2d", 0, 0.5, 0.5], ["O", "4i", 0.2763, 0, 0.7338], ["O", "8j", 0.2124, 0.3651, 0.745]], "relaxed_in": "r²SCAN", "starting_structure": "a guess, made by putting other elements into a known structure and scaling its cell"}, "values": {"band_gap_eV": 0.0, "sizes_of_the_largest_moments_within_atomic_spheres_μB": {"Pt": 0.3, "O": 0.1}}, "ground_state": {"method": "r²SCAN", "program": "dft", "energy_above_hull_meV_per_atom": 116, "band_gap_eV": 0.0, "band_gap_with_spin_orbit_eV": 0.0, "magnetic_order": "antiferromagnetic", "kind_of_order_is_decided_in_this_method": false}, "notes_on_the_results": {"notes": ["The remaining notes are on the crystal's structure and ground state.", "The crystal's relaxation moved far from the starting structure.", "The magnetic order is undecided, since the lowest states are too close to rank with confidence.", "The ground state's Fermi level lies about 0.3 eV below a gap of about 1.3 eV, with 2 holes between them for every 24 atoms.", "Spin–orbit coupling takes the ground state's density of states at the Fermi level from 0.34 to 0.44 per eV per atom.", "Spin–orbit coupling takes the ground state's largest spin moment from 0.24 to 0.16 μB."]}, "run_times": {"this_property": ["HSE06 single point with band energies (24 atoms, 75 k-points, bands at 13 k-points, spin-polarised): 4.0 min on 16 vCPUs (Intel Xeon).", "PBEsol+U single point (24 atoms, 12 k-points, spin-polarised): 11 s on 4 vCPUs (Intel Xeon).", "HSE06 single point (24 atoms, 75 k-points, spin-polarised): 3.5 min on 16 vCPUs (Intel Xeon).", "Together these used 2.0 vCPU-hours."]}}